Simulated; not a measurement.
{"formula": "AgNiO2", "space_group": "P6_3/mmc", "property": "magnetic ground state among collinear orders", "method": {"name": "r²SCAN", "program": "dft", "known_error": "On oxides and halides that come out as metals without a U in our tests, it told rightly whether a magnet has a net moment or is an antiferromagnet in 25 of 44, and gave moments to 32 of 38 that have no magnetic order. Its competing phases and elements may have used any of our builds. Put on one zero, their energies agreed within 0.13 meV per atom in nine of ten, but about one magnetic run in fifty ended in another state."}, "notes": ["The moments are spins alone, and a site's is that within a sphere whose radius is about 0.4 of its atom's shortest bond.", "The polarisation is averaged over about 0.1 eV.", "Without a U, r²SCAN can turn an insulating oxide or halide with moments into a metal.", "r²SCAN can give a metal moments that are too large, or that the real one lacks, and can choose the wrong order."], "caution": "Some of these results are doubtful; see the notes after them.", "structure": {"cell": {"a": 2.924, "c": 12.223}, "sites": [["Ag", "2c", "1/3", "2/3", 0.25], ["Ni", "2a", 0, 0, 0], ["O", "4f", "1/3", "2/3", 0.0797]], "relaxed_in": "r²SCAN", "starting_structure": "a calculated one from the Materials Project"}, "values": {"magnetic_order": "ferromagnetic", "kind_of_order_is_decided_in_this_method": true, "net_moment_μB_per_formula_unit": 1.0, "magnetisation_T": 0.26, "site_moments_μB": {"Ag": -0.03, "Ni": 0.98}, "spin_polarisation_at_fermi_level_percent": 100, "whole_band_gap_of_the_insulating_spin_eV": 1.6, "list_of_orders": [{"order": "parallel spins", "energy_meV_per_magnetic_atom": 0}, {"order": "spins opposed in none of the Ni–Ni pairs at 2.92 Å and half at 6.11 Å", "energy_meV_per_magnetic_atom": 5.5}, {"order": "spins opposed in none of the Ni–Ni pairs at 2.92 Å and all at 6.11 Å", "energy_meV_per_magnetic_atom": 14.1}, {"order": "spins opposed in 2/3 of the Ni–Ni pairs at 2.92 Å and none at 6.11 Å", "energy_meV_per_magnetic_atom": 27}]}, "measured": ["Measured on AgNiO2 (2H delafossite, charge-ordered tripled cell, P6322): ordered moment 1.552 μB (for Ni, 4 K, neutron powder diffraction).", "Measured on AgNiO2 (2H hexagonal, charge-ordered sqrt3 x sqrt3 cell, P6322): ordered moment 1.522 μB (for Ni, 4 K, neutron powder diffraction)."], "ground_state": {"method": "r²SCAN", "program": "dft", "energy_above_hull_meV_per_atom": 0}, "notes_on_the_results": {"notes": ["By their coarse meshes of k-points, the list's energies can be several meV off.", "This is the lowest state found from ten collinear starts. The list's distances and energies, per Ni, are from rougher runs with fewer k-points, on the structure relaxed from parallel spins. With the two compared states relaxed and with the full k-points, the best other state of short period (spins opposed in none of the pairs at 2.92 Å and all at 6.11 Å) lies 13.3 meV per Ni higher. An order that turns over less often, as with two layers up and two down, or unevenly, as with one spin in four, lies closer to parallel spins, at +5.6 meV per Ni with the full k-points, but isn't counted as the best other state. The list leaves out further states, from +29 up.", "The Ni ions lie on a symmetry axis and, by a rough count from the net moment, may have their d level partly filled, and no run started from a Jahn–Teller distortion that alternates from ion to ion. So r²SCAN could have missed a gap that needs such a distortion, or an order of the orbitals or charges.", "It is a half-metal, with its gap in the minority spin."]}}